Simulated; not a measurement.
{"formula": "C9H13CuIN9S3", "space_group": "P-1", "property": "refractive index and optical absorption", "method": {"name": "r²SCAN+rVV10 by independent particles, moved to HSE06's gap, without excitons, local fields, phonons or spin–orbit coupling", "program": "dft", "known_error": "In our tests on 54 crystals with direct gaps over 1.2 eV, it missed the refractive index measured below the gap by 3% on average, while Abbe numbers were about a quarter too high, and absorption near the edge was often only half the measured."}, "notes": ["Local fields would lower the index and the absorption most for light polarised perpendicular to its chains. If p, d or f levels of I form a band edge, spin–orbit coupling mixes them, which can brighten a weak or forbidden transition, though not one that parity forbids, and can shrink the spread between polarisations.", "The onsets share the error of HSE06's gap. In our tests on 80 compounds of Cu or Ag, HSE06 missed the measured gap by 0.35 eV on average, and was usually too narrow.", "The remaining notes are on the crystal's structure and ground state.", "r²SCAN+rVV10 puts Cu's and Ag's filled d levels too high, so such a compound's gap is typically 0.6 to 1.1 eV too narrow, and can close."], "values": {"refractive_index_at_long_wavelengths": 1.9, "electronic_permittivity": 3.63, "refractive_index_at_589_nm": 2.0, "refractive_index_at_589_nm_by_polarisation": {"at 30° from a": 1.89, "at 33° from c": 2.01, "at 23° from b": 2.09}, "birefringence_at_long_wavelengths": 0.126, "birefringence_at_589_nm": 0.197, "abbe_number": null, "onset_of_direct_absorption_at_1_per_μm_eV": 2.49, "onset_above_band_gap_eV": 0.0, "onset_of_direct_absorption_at_10_per_μm_eV": 3.51, "direct_absorption_at_589_nm_per_μm": 0, "efficiency_of_an_ideal_solar_cell_0.5_μm_thick_by_direct_absorption_percent": 8.4}, "structure": {"cell": {"a": 6.923, "b": 10.786, "c": 11.703, "alpha": 104.56, "beta": 92.56, "gamma": 98.91}, "sites": [["Cu", "2i", 0.1921, 0.0377, 0.0226], ["C", "2i", 0.0647, 0.7207, 0.5934], ["C", "2i", 0.1017, 0.8076, 0.7857], ["C", "2i", 0.1061, 0.4139, 0.282], ["C", "2i", 0.2332, 0.0231, 0.2762], ["C", "2i", 0.2577, 0.566, 0.0295], ["C", "2i", 0.2663, 0.0812, 0.4988], ["C", "2i", 0.4003, 0.2132, 0.3614], ["C", "2i", 0.4437, 0.771, 0.1681], ["C", "2i", 0.4749, 0.27, 0.0119], ["N", "2i", 0.0167, 0.6998, 0.6993], ["N", "2i", 0.1727, 0.8345, 0.607], ["N", "2i", 0.1936, 0.8876, 0.7264], ["N", "2i", 0.2913, 0.0804, 0.1925], ["N", "2i", 0.3007, 0.1054, 0.3844], ["N", "2i", 0.3666, 0.1588, 0.9523], ["N", "2i", 0.3961, 0.2008, 0.2467], ["N", "2i", 0.4054, 0.6826, 0.0602], ["N", "2i", 0.4178, 0.1326, 0.8382], ["H", "2i", 0.0112, 0.6529, 0.509], ["H", "2i", 0.0156, 0.4726, 0.2472], ["H", "2i", 0.1124, 0.0815, 0.5142], ["H", "2i", 0.1835, 0.4702, 0.3666], ["H", "2i", 0.1138, 0.5937, 1.0425], ["H", "2i", 0.2862, 0.504, 0.0868], ["H", "2i", 0.2144, 0.382, 0.2218], ["H", "2i", 0.2809, 0.9784, 0.7624], ["H", "2i", 0.265, 0.5161, -0.0632], ["H", "2i", 0.3034, -0.0126, 0.501], ["H", "2i", 0.3551, 0.1591, 0.5668], ["H", "2i", 0.4697, 0.298, 0.4297], ["H", "2i", 0.4751, 0.3139, 0.1059], ["S", "2i", 0.0829, 0.8311, 0.9338], ["S", "2i", 0.0923, 0.8701, 0.2524], ["S", "2i", 0.3119, 0.7621, 0.2896], ["I", "2i", 0.3538, 0.434, 0.6839]], "relaxed_in": "r²SCAN+rVV10", "starting_structure": "a measured one from the Crystallography Open Database"}, "ground_state": {"method": "r²SCAN+rVV10", "program": "dft", "energy_above_hull_meV_per_atom": 229, "magnetic_order": "none"}, "notes_on_the_results": {"notes": ["Every transition is moved up by 1.04 eV, which makes the least direct gap 2.49 eV, as in HSE06. That is also its band gap, to within 0.02 eV.", "The transition across r²SCAN+rVV10's least direct gap, at Γ, is weak: its Kane energy 2|p|²/m is 0.03 eV, as a mean over polarisations. No transition at that point up to 3.0 eV higher has a mean Kane energy of 1 eV.", "Some polarisation reaches 1 per μm at 2.49 eV, and each has done so by 3.18 eV. But they don't all reach it at once until 3.69 eV.", "Up to 9 eV, the mean ε₂, smoothed by 0.1 eV, has 6 peaks, of which the lowest in energy and the most prominent are 0.45 at 2.8 eV, 4.7 at 3.7 eV, 2.1 at 5.3 eV and 4.2 at 8.0 eV.", "The mean index rises by 0.0657 from 656 to 486 nm, for an Abbe number of 15.2, which doesn't count, since the crystal absorbs at or near those wavelengths.", "Sunlight (AM1.5G) offers 6.4 mA/cm² above the band gap of 2.48 eV, of which a film 500 nm thick on a mirror, with no reflection at its front, absorbs 4.2. With only the radiative loss of a perfect absorber with that gap, a film's efficiency would be 8.4%.", "The remaining notes are on the crystal's structure and ground state.", "Its volume ends 6% smaller than in the measured structure from which it began. The calculation leaves out thermal and zero-point expansion."]}, "run_times": {"this_property": ["HSE06 single point with band energies (72 atoms, 12 k-points, bands at 6 k-points): 48 s on 32 vCPUs (AMD EPYC).", "r²SCAN+rVV10 single point with independent-particle optics (72 atoms, 24 k-points, 12-point k-mesh for the optics, 338 bands, k·p interpolation between the k-points): 57 s on 16 vCPUs (AMD EPYC).", "r²SCAN+rVV10 single point with independent-particle optics (72 atoms, 24 k-points, 1 k-point for the optics, 88 empty bands): 59 s on 16 vCPUs (AMD EPYC).", "Together these used 57 vCPU-minutes."]}}